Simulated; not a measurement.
{"formula": "PdIn", "space_group": "Pm-3m", "property": "surface energy and work function", "of": {"face": "(1 1 0)", "termination": "PdIn, with PdIn at 2.31 Å beneath it as cut"}, "method": {"name": "r²SCAN on a slab", "program": "dft", "known_error": "In our r²SCAN tests, work functions were 0.2 eV too low on average and up to 0.7 (37 faces of 16 crystals), and five elements' mean surface energies within 21% of measurement; compounds' are untested."}, "notes": ["The surface stress is rough: in our test on one face of a metal, it went from 0.8 to 1.9 N/m with the mesh and the thickness.", "The cut breaks 26.5 Pd–In (2.83 Å), 13.2 In–In (3.27 Å) and 13.2 Pd–Pd (3.27 Å) bonds per nm², for the two new faces together.", "The slab is bare and stoichiometric. A learned potential (PET-OMat) chose its cut and starting positions, from which r²SCAN relaxed it. A reconstruction may have been missed, and no other thickness was tried.", "The remaining notes are on the crystal's structure and ground state.", "A real form can lie above another if it is made at high pressure or temperature. DFT can also misrank two forms, as r²SCAN puts rutile above anatase, and hcp Co above bcc."], "caution": "The crystal's structure or ground state is in some doubt; see the notes after the results.", "structure": {"cell": {"a": 3.267}, "sites": [["Pd", "1a", 0, 0, 0], ["In", "1b", 0.5, 0.5, 0.5]], "relaxed_in": "r²SCAN", "starting_structure": "a calculated one from the Materials Project", "slab": {"atoms": 14, "thickness_A": 16.2, "surface_cell": {"a": 3.27, "b": 4.62, "gamma": 90.0}}}, "values": {"surface_energy_J_per_m2": 0.88, "work_function_eV": 4.55, "tensile_surface_stress_averaged_over_directions_N_per_m": 2.9, "outer_atoms_move_out_from_slab_middle_A": {"In": 0.15, "Pd": -0.11}}, "ground_state": {"method": "r²SCAN", "program": "dft", "energy_above_hull_meV_per_atom": 6, "magnetic_order": "none"}, "notes_on_the_results": {"notes": ["The remaining notes are on the crystal's structure and ground state.", "Another structure of this formula, one built by analogy with a form of PdAl, in space group P2_13, lies 6 meV per atom below the crystal."]}, "run_times": {"this_property": ["The learned potential PET-OMat, screening and relaxations of candidate slabs, 3 runs (at most 112 atoms): from 18 s (1 face) to 42 s (7 faces) on 16 vCPUs, summing to 85 s.", "r²SCAN relaxation in a fixed cell, 6 runs (cell with vacuum): from 23 s (10 atoms, 144 k-points, 4 steps) to 96 s (32 atoms, 40 k-points, 4 steps) on 16 vCPUs, summing to 5.3 min.", "r²SCAN single point, 4 runs (cell with vacuum): from 11 s (14 atoms, 204 k-points) to 49 s (32 atoms, 84 k-points) on 16 vCPUs (AMD EPYC), summing to 2.0 min.", "r²SCAN single point, 8 runs: from 4 s (2 atoms, 5,780 k-points) to 35 s (4 atoms, 2,940 k-points) on 4 vCPUs (AMD EPYC), summing to 2.3 min.", "Together these used 2.5 vCPU-hours.", "These runs were for 6 cuts of its faces together."]}}